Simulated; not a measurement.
{"film": "NiSi2", "face": "NiSi₂(111)", "precursor": "Ni(PF3)4", "co_reactants": ["SiH3CH3"], "about": "A calculated cycle of thermal atomic layer deposition (ALD), in growth on one face of the film itself, so it says nothing of nucleation on another material. Its values are calculated, and use a measurement only where they say so. The precursor and the process may never have been tried, and volatility wasn't calculated. * marks an adsorbed species, (g) a gas and (s) a solid. Formulas show which atoms are joined, and no multiple bonds.", "caveat": "In rev-vdW-DF2's tests of this slab with Cl, CO and an adatom, a finer k-mesh than the energies' moved an energy of adsorption by up to 0.02 eV (2.5%), a wider cell (where the site was the same) by 0.009 eV (1.1%), and more held layers by 0.01 eV (1.2%), where the percentages are of those energies' mean size.", "series": ["Thermal ALD on NiSi₂(111) with SiH3CH3, in which the metal's precursor changes", "Thermal ALD on NiSi₂(111) from Ni(PF3)4, in which the co-reactant changes", "Thermal ALD from Ni(PF3)4 and SiH3CH3, in which the film or its face changes"], "conditions": "Ni(PF3)4 at 10 Pa for 2 s, then SiH3CH3 at 100 Pa for 10 s, each followed by 5 s in vacuum.", "method": {"slab": "The slab was cut from the crystal at rev-vdW-DF2's lattice (a = 5.437 Å), and is 10.9 Å thick, with its lowest 50% of atoms held and Si outermost. In rev-vdW-DF2 it had the lowest surface energy of 18 endings of 9 low-index faces that aren't polar, each in its smallest cell, at chemical potentials midway between those of the film's equilibria with its two neighbouring solids.", "dft": "Plane-wave PAW DFT in our DFT code. Each adsorbed fragment and each step was calculated alone on a slab about 11 to 14 Å wide. Learned potentials proposed poses and paths, and rev-vdW-DF2 gave the structures and the adsorbates' harmonic vibrations. r²SCAN+rVV10, optB88-vdW and RPBE are single points on those. optB88-vdW is close kin to rev-vdW-DF2, so their agreement shows little. RPBE has no dispersion, and can leave a molecule unbound on those structures, which acts as a false barrier to its landing, so its kinetics means little for bulky precursors.", "network": "The steps were listed by rule: the loss of each ligand, the scissions of small fragments, chosen transfers of H and of ligands, and the ways to volatile products. A step outside that list may be faster. A metal complex or silane that any of our cycles doses is taken only in the pose in which it lands, even where a step makes it on the face. Some have a form that is lower by 0.2 to about 2 eV, so such a step can be far too slow. No step here joins C* to C2*, which can matter. ", "rates": "Harmonic transition-state theory, on the adsorbates' own modes less a saddle's lowest, with those under 50 cm⁻¹ raised to that, and ideal gases with their full entropy. There's no tunnelling, and equivalent paths count once. Diffusion and a molecule's landing in its adsorbed state are assumed to have no barrier. An atom joins or leaves a solid, with no barrier, as a bare adatom. On a flat face a lone one usually lies well above the solid, so the last ligand may leave more easily at a real step or island. A metal atom can also do so with one of the face's O, as at a kink, and in a further run with one halogen. Either can give etching, which may or may not be real. Where DFT's layers of a compound film's own elements, or of Al or Zn, gather into islands, atoms also pass straight between those and the solids, which can speed etching as well as growth, though a step's values are a lone adatom's. Other atoms first have to leave theirs.", "simulation": "Our own mean-field rate equations, with 15 sites a nm² and nothing fitted to measurements, ran from the clean face for up to 100 cycles. Residues can go on building up for thousands, so even a growth that isn't marked as still changing may later fall, or stop. By-products never return, one with a metal, Si or B but no C or H leaves no faster than its vapour pressure in that functional allows (where it isn't also a reactant, and the calculated solids and 100 Pa of O2 can make it up; RPBE's is often many powers of ten above the others', and can give false etching), and the face keeps its structure. In a cycle, residues stay on top and block the face, and a solid that their chemical potentials favour is only noted. The precursor was also run by itself, on the steps that all its cycles on this face share, and once more with its metal's carbides, nitrides, oxides and phosphides free to grow and one atomic layer of the film within reach. Any carbon of its own can also become graphite, with no barrier, in a third such run, and in no other. In those three its own O, and its N except on a nitride, are crowded as its other fragments are. No other solid has a surface of its own, so the model can miss the growth of an oxide that ends a real window. The cycles ended sooner only where they repeated exactly, or were very slow to integrate. Any others are marked as still changing if their deposit varied by over 5% plus 0.005 atoms a nm² in the last 30, unless they swing. A swing's mean can depend on the time steps. The metal and each calculated compound of the film's two elements can grow, with no barrier to nucleation or to mixing, though a bare metal atom reaches a compound only through its pure solid, and one atomic layer of the earlier film can react in each cycle, or in the whole of a reactant's run by itself. Many windows rest on that depth. Si or B that nothing takes up stays adsorbed, so its dose limits itself by assumption. Bare foreign adatoms that are under 1e-20 a site name no solid, unless the face also holds islands of them, or bare carbon chains.", "crowding": "A fragment's binding weakens as in DFT's layers of it, or of one with the same two or more atoms other than H, and steeply beyond the densest, which a small cell can make too sharp for a large ligand. Any other, and NH3, is raised by the layer's spreading pressure times its van der Waals footprint, and if it's volatile by at most its binding. Any attraction in DFT's layers is left out, unless single atoms gather into islands. A gas with a calculated vapour pressure counts as volatile above 1e-4 Pa, a sharp switch that can itself start or stop the growth. Only this cycle's own layers lend their curves, so another cycle on this face may crowd the same fragment differently. A molecule that may lie on top of the layer takes almost no room, so one that evaporates slowly can pile up past a layer. A metal complex's saddle is raised as its reactants are, and any other by the mean of its two sides. There are no hydrogen bonds between unlike species, so NH3 and H2O are hindered too much. In 5678 of our rev-vdW-DF2 calculations of a fragment or a saddle in a layer of another, made after this rule was chosen, the mean rise was 0.52 eV, and 0.80 eV by this rule, whose mean error was 0.50 eV (77% of the rises' mean size). 40% of those layers were of O, CO, Cl or F, and 75% on pure metals. A full layer can jam, since a step's products need their whole size in it, which can give a false lack of growth. Growth can be very sensitive to those sizes: making one residue 7% smaller cut one cycle's a hundredfold, and giving fragments that differ only in H their own sizes, in place of one, moved some onsets by over 200 K, in several functionals alike. The model also assumes that H crowds only H, that bare metal atoms crowd only each other, that a co-reactant's own O, N, halogen, Si, B, Al or Zn species crowd only each other (but for O beside a halide or oxide precursor), and that all the rest crowd each other. In DFT's layers those groups do crowd each other. The assumption stands in for a real layer's defects and for reactions on top of it, so the groups' amounts can add up to more than a real face holds. One further run has a single group."}, "checks_against_measurements": ["This model missed our pass mark against published processes (70% of each outcome right, and temperatures within 50 K, better than guessing their median and 75% in order). So did an earlier version, whose cases guided its changes. It ran at its own doses, on flat faces, and is fitted to no case, but wasn't built blind to any. Growth counted, self-limited or not, at any temperature that the paper tried, unless one foreign solid stayed favoured. The figures are rev-vdW-DF2's. Its new cases are too few for a pass. Of 6 processes that grew the metal, it grew it in 3, but all of those are just old cases with one more dose. In 6 that grew an oxide or a nitride, it grew no metal, but nothing else either. For 7 precursors, its temperatures of decomposition were a mean 219 K from the published ones (42% of the absolute temperature; +162 K with its sign), or 120 K (23%; +40 K) if their carbon can become graphite, against 85 K for guessing their median. Many of the published ones are only upper bounds, and one is disputed. On the old cases, which are no test of the changes, it grew the metal in 19 of the 24 that did (RPBE in 4, and rev-vdW-DF2 in 2 if every adsorbate crowds every other), and wrongly in 3 of the 11 that didn't. It was off by 78 K (16%; +58 K) in 18 lowest reported temperatures of growth, against 47 K for guessing, and by 267 K (50%; +255 K) in 8 of decomposition, or 126 K (24%; +37 K) with graphite, against 86 K. Temperatures outside 50 to 650 °C count as those ends, and without graphite 9 of the 15 precursors didn't decompose below 650 °C. Most of the processes that grew the metal burn the ligands of Ru, Rh or Ir, and none confirms the model's growth from a chloride, or of a silicide or an aluminide.", "Against the tabulated enthalpies of 26 whole reactions of 12 precursors (halides, carbonyls and RuO₄), for each molecule of precursor, the mean absolute error was 1.57 eV (47% of the mean size) in rev-vdW-DF2, 1.59 (47%) in r²SCAN+rVV10, 1.94 (57%) in optB88-vdW and 1.76 (52%) in RPBE. Every one was too far uphill in every method, so the methods' spread doesn't show this error. VASP repeated three of them in all but RPBE, and was a further 0.05 to 0.36 eV uphill (2% to 13% of the error). In rev-vdW-DF2, 93 differences between them of over 0.3 eV (5.1 on average) were 15% off, and 95% had the right sign. So rev-vdW-DF2 missed our pass mark (0.5 eV and 15%). For 3 that burn two precursors' ligands, the mean absolute error was 5.53 eV (8.9% of the mean size) in rev-vdW-DF2, 4.46 (7.1%) in r²SCAN+rVV10, 5.67 (9.1%) in optB88-vdW and 4.88 (7.8%) in RPBE. So rev-vdW-DF2 missed our pass mark (the same).", "Against 15 barriers of small molecules on Ru, Rh, Ir and NiAl, derived from measurements (three are those of functionals that match molecular beams, one of them RPBE), the mean absolute error was 0.41 eV (46% of the mean size) in rev-vdW-DF2, 0.50 (55%) in r²SCAN+rVV10, 0.35 (39%) in optB88-vdW and 0.16 (18%) in RPBE. On average rev-vdW-DF2 put the 7 from the gas 0.56 eV (77%) too low, the 5 splittings on the surface 0.29 eV (31%) too low and the 3 recombinations 0.28 eV (22%) too high. In rev-vdW-DF2, 29 differences between them of over 0.2 eV (0.87 on average) were 58% off, and 86% had the right sign. So rev-vdW-DF2 missed our pass mark (0.2 eV and 25%, with differences under 50% off and 85% right in sign). RPBE met it. Trends between faces are barely tested. No measured case had a halogen, a precursor or a large ligand, or was on Mo or a silicide.", "Against 9 binding energies of H, O and small molecules on Ru, Rh and Ir, derived from measurements, the mean absolute error was 0.33 eV (29% of the mean size) in rev-vdW-DF2, 0.49 (43%) in r²SCAN+rVV10, 0.33 (29%) in optB88-vdW and 0.29 (25%) in RPBE. In rev-vdW-DF2, all of them were too strong. RPBE's error is mostly that of NH₃ and two alkanes, which it binds too weakly or not at all. In rev-vdW-DF2, 7 differences between them of over 0.2 eV (0.61 on average) were 25% off, and 100% had the right sign. So rev-vdW-DF2 missed our pass mark (0.2 eV and 25%, with differences under 50% off and 85% right in sign). Trends between faces are barely tested. No measured case had a halogen, a precursor or a large ligand, or was on Mo or a compound."], "this_network": {"fragments": 55, "steps": {"with a saddle": 72, "with no saddle on their lowest proposed path": 1, "with an estimated top": 1, "dropped, since a fragment of theirs falls apart by itself": 1}, "layers": 14}, "how_steps_are_given": "Each functional's list is the reaction energy and the barrier (electronic, in eV), and log10 of the rate constant per second at 200, 300 and 400 °C. All are for the bare face, and count from reactants that lie apart, so crowding changes them. A rate is the constant times each reactant's coverage, and a landing's is for one site at its dose's pressure. The bonds and the prefactor are rev-vdW-DF2's, and the prefactor goes with the electronic barrier at 300 °C. The lists of fastest steps rank only scissions, chosen transfers and desorption, and not additions or most other reverse steps, which may be faster.", "cycle": {"simulation": "rev-vdW-DF2's at 400 °C", "outcome": "no growth of NiSi2", "route": "A closed route for one unit of film, which doesn't run at any useful rate. It's pieced together from the commonest steps in any of that simulation's cycles, with a preference for taking up a co-reactant and for ordinary by-products.", "net": {"reaction": "Ni(PF3)4(g) + 2 SiH3CH3(g) → NiSi2(s) + 4 PF3(g) + C2H4(g) + 4 H2(g)", "electronic energy, and free energy at 200, 300 and 400 °C with each gas at 1 bar, in eV": {"rev-vdW-DF2": [2.34, -2.01, -2.8, -3.59], "r²SCAN+rVV10": [3.31, -1.04, -1.83, -2.62], "optB88-vdW": [2.61, -1.74, -2.53, -3.32], "RPBE": [2.28, -2.08, -2.87, -3.65]}, "agreement": "The functionals agree on the sign at 300 °C, where they differ by up to 1.04 eV, or 41% of its mean size.", "by_other_methods": {"about": "Enthalpy at 298 K, partly from measurement. The gases and the solid's free atoms are in each method, in Gaussians, with rev-vdW-DF2's vibrations. The atoms condense by their elements' measured enthalpies of sublimation (CRC Handbook, 2000), and a compound forms from its elements in rev-vdW-DF2. It has no spin–orbit coupling, whose lowering of a heavy atom would put deposition further downhill. No rate or simulation uses it. Against the tabulated enthalpies of 12 reductions of gaseous halides and oxides by H₂, the mean absolute error was 0.46 eV (20% of the mean size) in ωB97M-V, 0.55 (23%) in ωB97M(2) and 0.35 (15%) in CCSD(T). So ωB97M-V missed our pass mark (0.5 eV and 15%). On the 26 reactions by which the slabs' methods were checked, the mean absolute error was 0.72 eV (21% of the mean size) in ωB97M-V, 0.85 (25%) in ωB97M(2) and 0.32 (9.4%) in CCSD(T). On the 3 that burn ligands, the mean absolute error was 1.68 eV (2.7% of the mean size) in ωB97M-V, 1.68 (2.7%) in ωB97M(2) and 0.32 (2.1%) in CCSD(T) (on the 1 that gave a value). No scored case had Rh or Ir. The double hybrid ωB97M(2) can break down on Ni and Co complexes: it gives 4.0 eV for Ni(CO)4 → Ni + 4 CO, over twice CCSD(T)'s 1.9. No scored case had Co.", "enthalpy_at_25_°C_eV": {"CCSD(T)": 1.97, "ωB97M-V": 1.48, "ωB97M(2)": 4.12}}}, "doses": [{"dose": "Ni(PF3)4", "sum": "Ni(PF3)4(g) + 2 Si* → NiSi2(s) + 4 PF3(g)", "steps": [{"step": "Ni(PF3)4(g) → Ni(PF3)4*", "rev-vdW-DF2": [-0.49, 0.0, 3.6, 3.5, 3.0], "r²SCAN+rVV10": [-0.58, 0.0, 3.6, 3.6, 3.5], "optB88-vdW": [-0.68, 0.0, 3.6, 3.6, 3.5], "RPBE": [0.24, 0.24, -3.7, -3.0, -2.4]}, {"step": "Ni(PF3)4* → Ni(PF3)3* + PF3*", "note": "Its top isn't a converged saddle, but is held where a learned potential's was.", "rev-vdW-DF2": [-0.12, 1.3, -0.7, 1.7, 3.4], "r²SCAN+rVV10": [0.0, 1.5, -2.8, 0.0, 1.9], "optB88-vdW": [-0.1, 1.22, 0.2, 2.5, 4.0], "RPBE": [0.61, 1.7, -4.9, -1.8, 0.4], "log10_prefactor": 13.2}, {"step": "Ni(PF3)3* → Ni(PF3)2* + PF3*", "rev-vdW-DF2": [-0.01, 0.12, 11.3, 11.5, 11.7], "r²SCAN+rVV10": [0.16, 0.16, 11.2, 11.4, 11.6], "optB88-vdW": [-0.01, 0.11, 11.4, 11.6, 11.8], "RPBE": [-0.19, 0.19, 10.6, 10.9, 11.1], "bonds_at_the_saddle": "Ni–P 2.72 Å", "log10_prefactor": 12.6}, {"step": "Ni(PF3)2* → Ni(PF3)* + PF3*", "rev-vdW-DF2": [-0.03, 0.96, 2.5, 4.3, 5.5], "r²SCAN+rVV10": [0.11, 0.94, 2.7, 4.4, 5.6], "optB88-vdW": [0.02, 1.04, 1.6, 3.6, 4.9], "RPBE": [-0.13, 1.06, 1.5, 3.4, 4.8], "bonds_at_the_saddle": "Ni–P 2.41 Å", "log10_prefactor": 12.7}, {"step": "Ni(PF3)* → Ni* + PF3*", "rev-vdW-DF2": [1.06, 1.18, 1.4, 3.5, 5.1], "r²SCAN+rVV10": [1.3, 1.42, -1.2, 1.4, 3.3], "optB88-vdW": [1.0, 1.12, 2.0, 4.1, 5.5], "RPBE": [1.09, 1.09, 2.6, 4.7, 6.1], "bonds_at_the_saddle": "Ni–P 3.63 Å", "log10_prefactor": 13.9}, {"step": "PF3* → PF3(g)", "times": "4", "rev-vdW-DF2": [0.3, 0.3, 12.9, 13.1, 13.1], "r²SCAN+rVV10": [0.34, 0.34, 12.5, 12.9, 13.1], "optB88-vdW": [0.36, 0.36, 12.3, 12.7, 13.0], "RPBE": [-0.14, 0.0, 13.0, 13.1, 13.1], "log10_prefactor": 15.8}, {"step": "Ni* → Ni(s)", "reaction_energy_eV": {"rev-vdW-DF2": 0.28, "r²SCAN+rVV10": 0.28, "optB88-vdW": 0.23, "RPBE": 0.4}}, {"step": "1/2 Ni(s) + Si* → 1/2 NiSi2(s)", "times": "2", "reaction_energy_eV": {"rev-vdW-DF2": -0.59, "r²SCAN+rVV10": -0.73, "optB88-vdW": -0.47, "RPBE": -0.49}}]}, {"dose": "SiH3CH3", "sum": "2 SiH3CH3(g) → C2H4(g) + 4 H2(g) + 2 Si*", "steps": [{"step": "SiH3CH3(g) → SiH3CH3*", "times": "2", "rev-vdW-DF2": [-0.28, 0.0, 5.1, 5.0, 5.0], "r²SCAN+rVV10": [-0.28, 0.0, 5.1, 5.0, 5.0], "optB88-vdW": [-0.35, 0.0, 5.1, 5.0, 5.0], "RPBE": [0.14, 0.14, 1.3, 1.8, 2.2]}, {"step": "SiH3CH3* → SiH2CH3* + H*", "times": "2", "rev-vdW-DF2": [-0.75, 0.73, 4.8, 6.0, 6.9], "r²SCAN+rVV10": [-0.98, 0.67, 5.4, 6.5, 7.3], "optB88-vdW": [-0.73, 0.81, 3.9, 5.3, 6.3], "RPBE": [-0.61, 0.88, 3.2, 4.7, 5.8], "bonds_at_the_saddle": "Si–H 1.76 Å", "log10_prefactor": 12.5}, {"step": "SiH2CH3* → SiHCH3* + H*", "times": "2", "rev-vdW-DF2": [0.07, 0.76, 4.4, 5.8, 6.7], "r²SCAN+rVV10": [-0.02, 0.85, 3.5, 5.0, 6.1], "optB88-vdW": [0.15, 0.86, 3.4, 4.9, 6.0], "RPBE": [0.12, 0.85, 3.5, 5.0, 6.1], "bonds_at_the_saddle": "Si–H 1.58 Å", "log10_prefactor": 12.5}, {"step": "SiHCH3* → SiCH3* + H*", "times": "2", "rev-vdW-DF2": [-0.04, 0.41, 9.1, 9.8, 10.2], "r²SCAN+rVV10": [-0.09, 0.44, 8.8, 9.5, 10.0], "optB88-vdW": [-0.06, 0.43, 8.9, 9.6, 10.1], "RPBE": [-0.14, 0.37, 9.6, 10.2, 10.6], "bonds_at_the_saddle": "Si–H 2.05 Å", "log10_prefactor": 13.4}, {"step": "SiCH3* → CH3* + Si*", "times": "2", "rev-vdW-DF2": [-0.48, 0.99, 2.5, 4.3, 5.5], "r²SCAN+rVV10": [-0.48, 1.12, 1.2, 3.2, 4.6], "optB88-vdW": [-0.52, 1.01, 2.3, 4.1, 5.4], "RPBE": [-0.39, 1.1, 1.3, 3.3, 4.7], "bonds_at_the_saddle": "C–Si 2.22 Å", "log10_prefactor": 13.0}, {"step": "CH3* → CH2* + H*", "times": "2", "rev-vdW-DF2": [1.03, 1.88, -6.0, -2.8, -0.5], "r²SCAN+rVV10": [1.08, 2.01, -7.5, -4.0, -1.6], "optB88-vdW": [1.02, 1.93, -6.6, -3.3, -1.0], "RPBE": [1.15, 2.03, -7.7, -4.2, -1.7], "bonds_at_the_saddle": "C–H 1.75 Å", "log10_prefactor": 13.7}, {"step": "2 CH2* → C2H4*", "rev-vdW-DF2": [-0.92, 0.74, 4.8, 6.2, 7.2], "r²SCAN+rVV10": [-0.96, 0.72, 5.0, 6.4, 7.4], "optB88-vdW": [-0.93, 0.76, 4.7, 6.1, 7.1], "RPBE": [-1.06, 0.73, 4.9, 6.3, 7.3], "bonds_at_the_saddle": "C–C 2.28 Å", "log10_prefactor": 12.8}, {"step": "C2H4* → C2H4(g)", "rev-vdW-DF2": [1.13, 1.13, 5.5, 7.4, 8.8], "r²SCAN+rVV10": [1.31, 1.31, 3.6, 5.9, 7.5], "optB88-vdW": [1.15, 1.15, 5.3, 7.3, 8.7], "RPBE": [0.57, 0.57, 11.5, 12.4, 13.0], "log10_prefactor": 17.4}, {"step": "2 H* → H2*", "times": "4", "rev-vdW-DF2": [0.52, 1.32, 0.0, 2.3, 3.9], "r²SCAN+rVV10": [0.79, 1.58, -2.8, 0.0, 1.9], "optB88-vdW": [0.54, 1.36, -0.5, 1.9, 3.5], "RPBE": [0.45, 1.36, -0.5, 1.9, 3.5], "bonds_at_the_saddle": "H–H 1.08 Å", "log10_prefactor": 13.9}, {"step": "H2* → H2(g)", "times": "4", "rev-vdW-DF2": [0.05, 0.05, 11.3, 11.2, 11.1], "r²SCAN+rVV10": [0.04, 0.04, 11.4, 11.3, 11.2], "optB88-vdW": [0.06, 0.06, 11.1, 11.1, 11.0], "RPBE": [-0.02, 0.0, 12.0, 11.8, 11.6], "log10_prefactor": 11.6}]}]}, "competing_reactions": {"fastest_steps_of_each_reactant_and_ligand": {"Ni(PF3)4*": [{"step": "Ni(PF3)4* → Ni(PF3)4(g)", "rev-vdW-DF2": [0.49, 0.49, 12.5, 13.1, 13.1], "r²SCAN+rVV10": [0.58, 0.58, 11.6, 12.4, 13.0], "optB88-vdW": [0.68, 0.68, 10.4, 11.5, 12.2], "RPBE": [-0.24, 0.0, 13.0, 13.1, 13.1], "log10_prefactor": 17.4}, {"step": "Ni(PF3)4* → Ni(PF3)3* + PF3*", "values": "as above"}], "SiH3CH3*": [{"step": "SiH3CH3* → SiH3CH3(g)", "rev-vdW-DF2": [0.28, 0.28, 12.3, 12.6, 12.8], "r²SCAN+rVV10": [0.28, 0.28, 12.3, 12.6, 12.8], "optB88-vdW": [0.35, 0.35, 11.6, 12.0, 12.3], "RPBE": [-0.14, 0.0, 13.0, 13.1, 13.1], "log10_prefactor": 15.1}, {"step": "SiH3CH3* → SiH2CH3* + H*", "values": "as above"}, {"step": "SiH3CH3* → SiH3* + CH3*", "rev-vdW-DF2": [-0.86, 1.59, -5.0, -2.1, 0.0], "r²SCAN+rVV10": [-1.09, 1.58, -4.8, -2.0, 0.0], "optB88-vdW": [-0.84, 1.68, -5.9, -2.8, -0.7], "RPBE": [-0.67, 1.82, -7.4, -4.1, -1.8], "bonds_at_the_saddle": "C–Si 2.27 Å", "log10_prefactor": 11.9}], "PF3*": [{"step": "PF3* → PF3(g)", "values": "as above"}, {"step": "PF3* → PF2* + F*", "rev-vdW-DF2": [-0.93, 0.73, 4.8, 6.1, 7.1], "r²SCAN+rVV10": [-1.08, 0.81, 3.9, 5.4, 6.5], "optB88-vdW": [-0.98, 0.77, 4.4, 5.8, 6.8], "RPBE": [-0.94, 0.86, 3.4, 4.9, 6.1], "bonds_at_the_saddle": "P–F 1.94 Å", "log10_prefactor": 12.5}]}, "the_precursor_alone": {"about": "One dose and purge of the precursor on the clean face at 400 °C, in rev-vdW-DF2's simulation.", "gases_given_off_less_taken_up_per_nm2": {}, "left_on_each_nm2": {"Si*": 1.6}}, "by_thermodynamics": {"about": "Each reactant's most favourable overall reaction by itself or with the film, whatever its rate, among the calculated solids and this network's gases, by rev-vdW-DF2's free energy at 300 °C.", "Ni(PF3)4": {"reaction": "8 NiSi2(s) + Ni(PF3)4(g) → 9 NiSi(s) + 4 SiP(s) + 3 SiF4(g)", "electronic energy, and free energy at 200, 300 and 400 °C with each gas at 1 bar, in eV": {"rev-vdW-DF2": [-10.32, -11.58, -11.81, -12.04], "r²SCAN+rVV10": [-9.83, -11.09, -11.32, -11.55], "optB88-vdW": [-11.24, -12.51, -12.74, -12.97], "RPBE": [-9.81, -11.08, -11.31, -11.54]}, "agreement": "The functionals agree on the sign at 300 °C, where they differ by up to 1.43 eV, or 12% of its mean size."}, "SiH3CH3": {"reaction": "SiH3CH3(g) → SiC(s) + 3 H2(g)", "electronic energy, and free energy at 200, 300 and 400 °C with each gas at 1 bar, in eV": {"rev-vdW-DF2": [-0.01, -1.2, -1.38, -1.57], "r²SCAN+rVV10": [0.08, -1.11, -1.29, -1.48], "optB88-vdW": [0.03, -1.17, -1.35, -1.53], "RPBE": [0.6, -0.59, -0.77, -0.96]}, "agreement": "The functionals agree on the sign at 300 °C, where they differ by up to 0.61 eV, or 51% of its mean size."}}, "decomposition_in_the_gas": {"method": "Single points in Gaussian bases in our DFT code, on PBE0-D3(BJ) structures, for the single steps that a search with the learned potential OrbMol-v2 found likeliest. Saddles have transition-state theory's rates, and bonds that break without one a ceiling, from rejoining at every collision. The rates are for 10 Pa of the vapour in 100 Pa of N2, and are forward ones alone, so less is lost where the products rejoin. Surfaces, chains and routes of several steps aren't counted, and can be far faster. Against 5 measured rates of silanes' and aluminium alkyls' eliminations at high pressure, the rates were off by a mean factor of 18.1 in ωB97M-V, 19.8 in PBE0-D3(BJ) and 86.0 in r²SCAN-D4. As free-energy barriers, in ωB97M-V, 8 differences between them of over 0.2 eV (0.68 on average) were 29% off, and 100% had the right sign. So ωB97M-V missed our pass mark (tenfold, with differences under 50% off and 85% right in sign). No transition metal's rate was checked, nor the slowing at low pressure. These rates aren't in the simulation.", "Ni(PF3)4": {"fastest_at_400_°C": "Ni(PF3)4 → Ni(PF3)3 + PF3", "log10 of a ceiling on the calculated channels' forward rate per second at 200, 300 and 400 °C": {"ωB97M-V": [4.4, 6.3, 6.7], "PBE0-D3(BJ)": [3.4, 6.0, 6.6], "r²SCAN-D4": [0.8, 4.1, 6.1], "ωB97M(2)": [-0.8, 2.8, 5.3], "CCSD(T)": [2.4, 5.4, 6.5]}}, "SiH3CH3": {"fastest_at_400_°C": "SiH3CH3 → SiHCH3 + H2", "doubts": ["This molecule is one of the check's. At 915 °C and high pressure, ωB97M-V's rate for single molecules is 1.8 times too slow."], "log10 of the calculated channels' forward rate per second at 200, 300 and 400 °C": {"ωB97M-V": [-14.1, -9.2, -5.7], "PBE0-D3(BJ)": [-12.9, -8.2, -4.9], "r²SCAN-D4": [-12.6, -7.9, -4.7], "ωB97M(2)": [-15.1, -10.0, -6.4], "CCSD(T)": [-14.6, -9.5, -6.0]}}}}, "simulated_growth": {"about": "Simulated every 25 °C. Growth is the metal's atoms a nm² in the last cycle, and counts from 0.15. It's unlimited, as in chemical vapour deposition, if it's over 30 or if a dose of the precursor by itself still deposits over a quarter as much after 200 to 1,900 s of it, on the shared steps, which lack any traps or routes that this cycle's add. That deposit may then still be changing, by tenfold or more. What one reactant deposits otherwise is named at about that share, and etching is a net loss of the metal. Such rates assume an endless supply of gas. Self-limited growth needn't be saturated, since the cycle may clear the residues that stop a reactant by itself. A window is where growth is self-limited, the metal's share of the deposit is within 9 at.% of the film's, the precursor doesn't go on depositing with its residues, and no foreign solid is named. One is named only if it's favoured at the end of every dose (in unlimited growth, of the precursor's), among the elements and the incomplete set of compounds, nearly all binary, that were calculated. The face also has to hold over one atom a nm² of each of its foreign elements, even if only in whole ligands, so a solid may be favoured within a window too. Of several, the one that gains most for each of its atoms is named, though another may be more stable. All four functionals put every checked deposition from a halide, a carbonyl or RuO4 too far uphill, by about half of its enthalpy's mean size, so a lack of growth, or etching, may be false even where they agree.", "doubt": "Near or below the simulated amounts of CH3*, DFT's layers rebuild the face or react, so their saturation is unsure, and a real face may go on reacting.", "rev-vdW-DF2": {"outcomes": {"50 to 175 °C": "no growth of NiSi2", "200 °C": "no growth of NiSi2, with solid SiC favoured", "225 to 300 °C": "no growth of NiSi2, with solid C favoured", "325 to 650 °C": "no growth of NiSi2"}, "°C": [100, 150, 200, 250, 300, 350, 400], "Ni in a cycle": [0, 0, 0, 0, 0, 0, 0], "Si in a cycle": [0, 0, 0, 0, 0, 0, 0], "Ni from the precursor alone": [0, 0, 0, 0, 0, 0, 0], "at_400_°C_where_the_cycles_give_no_growth": {"left_on_each_nm2": {"Si*": 16}, "most_limiting_step": "Ni(PF3)4* → Ni(PF3)3* + PF3*, in the dose and purge of Ni(PF3)4. Its barrier on the bare face is 1.30 eV. Made ten times faster both ways, it raises the growth a few cycles later from 5.5e-06 to 5.5e-05, the most of 14 tried that pile up no residue. Over the last 20 of 200 more cycles the mean growth is 5.5e-05 with that haste, and 5.5e-06 without."}}, "r²SCAN+rVV10": {"outcomes": {"50 to 225 °C": "no growth of NiSi2", "250 to 350 °C": "no growth of NiSi2, with solid SiC favoured", "375 to 650 °C": "no growth of NiSi2"}, "°C": [100, 150, 200, 250, 300, 350, 400], "Ni in a cycle": [0, 0, 0, 0, 0, 0, 0], "Si in a cycle": [0, 0, 0, 0, 0, 0, 0], "Ni from the precursor alone": [0, 0, 0, 0, 0, 0, 0], "at_400_°C_where_the_cycles_give_no_growth": {"left_on_each_nm2": {"Si*": 16}, "most_limiting_step": "Ni(PF3)4* → Ni(PF3)3* + PF3*, in the dose and purge of Ni(PF3)4. Its barrier on the bare face is 1.50 eV. Made ten times faster both ways, it raises the growth a few cycles later from 8.1e-07 to 8.1e-06, the most of 21 tried that pile up no residue. Over the last 20 of 200 more cycles the mean growth is 8.2e-06 with that haste, and 8.2e-07 without."}}, "optB88-vdW": {"outcomes": {"50 to 175 °C": "no growth of NiSi2", "200 to 225 °C": "no growth of NiSi2, with solid SiC favoured", "250 to 325 °C": "no growth of NiSi2, with solid C favoured", "350 to 650 °C": "no growth of NiSi2"}, "°C": [100, 150, 200, 250, 300, 350, 400], "Ni in a cycle": [0, 0, 0, 0, 0, 0, 0], "Si in a cycle": [0, 0.0091, 0, 0, 0, 0, 0], "Ni from the precursor alone": [0, 0, 0, 0, 0, 0, 0], "still_changing_in_the_last_cycle": "175 °C", "at_400_°C_where_the_cycles_give_no_growth": {"left_on_each_nm2": {"Si*": 16, "C*": 0.063}, "most_limiting_step": "Ni(PF3)4* → Ni(PF3)3* + PF3*, in the dose and purge of Ni(PF3)4. Its barrier on the bare face is 1.22 eV. Made ten times faster both ways, it raises the growth a few cycles later from 0.00067 to 0.0066, the most of 14 tried that pile up no residue. Over the last 20 of 200 more cycles the mean growth is 0.0065 with that haste, and 0.00067 without."}}, "RPBE": {"outcomes": {"50 to 650 °C": "no growth of NiSi2"}, "°C": [100, 150, 200, 250, 300, 350, 400], "Ni in a cycle": [0, 0, 0, 0, 0, 0, 0], "Si in a cycle": [0, 0, 0, 0, 0, 0, 0], "Ni from the precursor alone": [0, 0, 0, 0, 0, 0, 0], "still_changing_in_the_last_cycle": "600 to 625 °C", "at_400_°C_where_the_cycles_give_no_growth": {"left_on_each_nm2": {"Si*": 1.5}, "most_limiting_step": "SiH3CH3* → SiH2CH3* + H*, in the dose and purge of SiH3CH3. Its barrier on the bare face is 0.88 eV. Made ten times faster both ways, it raises the growth a few cycles later from 9.2e-08 to 9.4e-07, the most of 9 tried that pile up no residue. Over the last 20 of 200 more cycles the mean growth is 1.5e-06 with that haste, and 9.7e-08 without."}}, "rev-vdW-DF2, if every adsorbate crowds every other": {"50 to 200 °C": "no growth of NiSi2", "225 °C": "no growth of NiSi2, with solid SiC favoured", "250 to 325 °C": "no growth of NiSi2, with solid C favoured", "350 to 650 °C": "no growth of NiSi2"}}, "one_simulated_cycle": {"about": "Cycle 100 of rev-vdW-DF2's simulation at 400 °C, on each nm². Only the largest amounts are given.", "doses": [{"dose": "Ni(PF3)4", "gases_given_off_less_taken_up": {}, "left_after_its_purge": {"Si*": 16}, "change_in_solids": {}}, {"dose": "SiH3CH3", "gases_given_off_less_taken_up": {}, "left_after_its_purge": {"Si*": 16}, "change_in_solids": {}}]}, "simulated_window_up_to_400_°C": {"rev-vdW-DF2": "none", "r²SCAN+rVV10": "none", "optB88-vdW": "none", "RPBE": "none", "agreement": "No functional has one.", "rev-vdW-DF2, if every adsorbate crowds every other": "none"}}